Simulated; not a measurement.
{"formula": "Pd5HgSe", "space_group": "P4/mmm", "property": "orbital make-up of the electronic states", "method": {"name": "r²SCAN, with Löwdin's projections of the states", "program": "our DFT code", "known_error": "In our tests on 61 crystals, our DFT code and VASP agreed within 0.05 eV on a centre and 1 point on a share nine times in ten, but another choice of orbitals often changes a share by 10 to 60% of itself, and typically moves a centre by 0.1 eV, or by 0.3 for an early metal's d and 0.7 for a metal's p."}, "notes": ["Our DFT code projects the states on free atoms' orbitals, made orthogonal by Löwdin's method, and our own script averages over energy, so counts and shares are approximate.", "A shell's centre is the mean energy of the middle 80% of its filled states, over all its element's atoms, and its marks are the means around their 10% and 90% points. Its count includes its share of the bonds, so a formally empty shell has one too.", "Energies are from the Fermi level, and states are counted down to −12 eV, or −17 for Hg 5d and Se 4p. A shell may have gaps between its marks, so its centre is a mean and needn't be a level. Weight in a distant band can pull a mark far out, and the centre too.", "Densities of states are of both spins, and are converged to about 5%, except beside narrow peaks and in dips. Those at the Fermi level are averaged over about 0.1 eV, so beside a steep edge they take in its tail.", "The rest of the states lies in shells that aren't named, such as most elements' outer s, or in no orbital, as between the atoms. Most metals' empty p shells aren't projected on, so their neighbours' counts and shares take in part of that weight.", "These states are calculated without spin–orbit coupling, which would split Hg 5d and Se 4p."], "values": {"filled_shells": {"Pd 4d": {"electrons_per_atom": 9.4, "centre_eV": -2.58, "lower_mark_eV": -4.8, "upper_mark_eV": -1.0}, "Hg 5d": {"electrons_per_atom": 9.9, "centre_eV": -7.25, "lower_mark_eV": -7.5, "upper_mark_eV": -5.4}, "Se 4p": {"electrons_per_atom": 4.2, "centre_eV": -5.7, "lower_mark_eV": -7.1, "upper_mark_eV": -1.2}}, "states_at_the_fermi_level_per_eV_per_atom": 0.33, "mean_states_per_eV_per_atom_in_ranges_from_the_fermi_level": {"−1.5 to 0 eV": 1.03, "−0.3 to 0 eV": 0.29, "0 to 0.3 eV": 0.31, "0 to 1.5 eV": 0.37}, "shares_at_the_fermi_level_percent": {"Pd 4d": 64, "Se 4p": 20, "Hg 5d": 1, "the rest": 15}, "states_at_the_fermi_level_per_eV_per_atom_of_its_element": {"Pd 4d": 0.29, "Hg 5d": 0.013, "Se 4p": 0.47}}, "structure": {"cell": {"a": 4.041, "c": 7.104}, "sites": [["Pd", "1a", 0, 0, 0], ["Pd", "4i", 0, 0.5, 0.2859], ["Hg", "1c", 0.5, 0.5, 0], ["Se", "1b", 0, 0, 0.5]], "relaxed_in": "r²SCAN", "starting_structure": "a calculated one from the Materials Project"}, "ground_state": {"method": "r²SCAN", "program": "our DFT code", "energy_above_hull_meV_per_atom": 0, "magnetic_order": "none"}, "notes_on_the_results": {"notes": ["Within 1.5 eV of the Fermi level the density of states, per eV and atom and averaged over about 0.1 eV, is highest (2.59) at the lower end of that range. Within 1.5 eV of the Fermi level it is lowest (0.28) at −0.15 eV."]}, "run_times": {"this_property": ["Our DFT code, r²SCAN single point with density of states (7 atoms, 405 k-points, 2,560-point k-mesh for the density of states): 35 s on 4 vCPUs (AMD EPYC)."]}}